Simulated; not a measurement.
{"formula": "B", "space_group": "Pnnm", "property": "shifts of the vibrations at Γ with pressure", "method": {"name": "harmonic modes at Γ, from force constants by perturbation theory in r²SCAN, in cells with 2% less and more volume, with the shape and atoms relaxed", "program": "The DFT code, with our own scripts for the modes and their slopes", "known_error": "In our tests on 14 insulators without moments, half of 62 measured slopes, all under 10 cm⁻¹ per GPa, were met within 0.4, and nine in ten within 1.1."}, "notes": ["A Grüneisen parameter is −d ln ν/d ln V, and a slope is that times the frequency over the bulk modulus, both at zero pressure and 0 K.", "Polar modes are taken at their transverse frequencies.", "In our tests, two codes' Grüneisen parameters differed by up to 0.15 for lines above 170 cm⁻¹, and mostly by up to 0.4 for those from 90 to 150, and none under 90 was compared.", "The remaining notes are on the crystal's structure and ground state.", "A real form can lie above another if it is made at high pressure or temperature. DFT can also misrank two forms, as r²SCAN puts rutile above anatase, and hcp Co above bcc.", "The gap in r²SCAN is typically 20 to 30% too narrow, by our tests."], "caution": "The crystal's structure or ground state is in some doubt; see the notes after the results.", "values": {"highest_mode_slope_cm-1_per_GPa": 5.3, "highest_mode_gruneisen_parameter": 1.0, "least_gruneisen_parameter_of_modes_from_50_cm-1": 0.07, "modes": [{"frequency_cm-1": 234, "symmetry": "B2g", "allowed_in": "Raman", "gruneisen_parameter": 6.44, "slope_cm-1_per_GPa": 6.7}, {"frequency_cm-1": 304, "symmetry": "Au", "allowed_in": "neither Raman nor infrared", "gruneisen_parameter": 4.46, "slope_cm-1_per_GPa": 6.0}, {"frequency_cm-1": 309, "symmetry": "B1u", "allowed_in": "infrared", "gruneisen_parameter": 4.23, "slope_cm-1_per_GPa": 5.8}, {"frequency_cm-1": 311, "symmetry": "B2u", "allowed_in": "infrared", "gruneisen_parameter": 0.8, "slope_cm-1_per_GPa": 1.1}, {"frequency_cm-1": 316, "symmetry": "B3u", "allowed_in": "infrared", "gruneisen_parameter": 1.16, "slope_cm-1_per_GPa": 1.6}, {"frequency_cm-1": 348, "symmetry": "B3g", "allowed_in": "Raman", "gruneisen_parameter": 2.8, "slope_cm-1_per_GPa": 4.3}, {"frequency_cm-1": 395, "symmetry": "Ag", "allowed_in": "Raman", "gruneisen_parameter": 0.18, "slope_cm-1_per_GPa": 0.3}, {"frequency_cm-1": 400, "symmetry": "B3g", "allowed_in": "Raman", "gruneisen_parameter": 0.07, "slope_cm-1_per_GPa": 0.1}, {"frequency_cm-1": 425, "symmetry": "Au", "allowed_in": "neither Raman nor infrared", "gruneisen_parameter": 0.95, "slope_cm-1_per_GPa": 1.8}, {"frequency_cm-1": 461, "symmetry": "B2g", "allowed_in": "Raman", "gruneisen_parameter": 0.17, "slope_cm-1_per_GPa": 0.3}, {"frequency_cm-1": 472, "symmetry": "B3g", "allowed_in": "Raman", "gruneisen_parameter": 0.25, "slope_cm-1_per_GPa": 0.5}, {"frequency_cm-1": 475, "symmetry": "B3u", "allowed_in": "infrared", "gruneisen_parameter": 0.88, "slope_cm-1_per_GPa": 1.9}, {"frequency_cm-1": 476, "symmetry": "B1u", "allowed_in": "infrared", "gruneisen_parameter": 0.93, "slope_cm-1_per_GPa": 2.0}, {"frequency_cm-1": 478, "symmetry": "B2u", "allowed_in": "infrared", "gruneisen_parameter": 1.1, "slope_cm-1_per_GPa": 2.3}, {"frequency_cm-1": 487, "symmetry": "B1g", "allowed_in": "Raman", "gruneisen_parameter": 0.23, "slope_cm-1_per_GPa": 0.5}, {"frequency_cm-1": 529, "symmetry": "Ag", "allowed_in": "Raman", "gruneisen_parameter": 0.75, "slope_cm-1_per_GPa": 1.8}, {"frequency_cm-1": 540, "symmetry": "B2g", "allowed_in": "Raman", "gruneisen_parameter": 0.32, "slope_cm-1_per_GPa": 0.8}, {"frequency_cm-1": 550, "symmetry": "B1g", "allowed_in": "Raman", "gruneisen_parameter": 0.67, "slope_cm-1_per_GPa": 1.6}, {"frequency_cm-1": 558, "symmetry": "Au", "allowed_in": "neither Raman nor infrared", "gruneisen_parameter": 0.88, "slope_cm-1_per_GPa": 2.2}, {"frequency_cm-1": 561, "symmetry": "B3g", "allowed_in": "Raman", "gruneisen_parameter": 0.87, "slope_cm-1_per_GPa": 2.2}, {"frequency_cm-1": 563, "symmetry": "B2u", "allowed_in": "infrared", "gruneisen_parameter": 0.82, "slope_cm-1_per_GPa": 2.1}, {"frequency_cm-1": 574, "symmetry": "B2g", "allowed_in": "Raman", "gruneisen_parameter": 0.75, "slope_cm-1_per_GPa": 1.9}, {"frequency_cm-1": 578, "symmetry": "Au", "allowed_in": "neither Raman nor infrared", "gruneisen_parameter": 0.8, "slope_cm-1_per_GPa": 2.1}, {"frequency_cm-1": 590, "symmetry": "B2u", "allowed_in": "infrared", "gruneisen_parameter": 0.8, "slope_cm-1_per_GPa": 2.1}, {"frequency_cm-1": 601, "symmetry": "B3u", "allowed_in": "infrared", "gruneisen_parameter": 0.85, "slope_cm-1_per_GPa": 2.3}, {"frequency_cm-1": 603, "symmetry": "Ag", "allowed_in": "Raman", "gruneisen_parameter": 0.79, "slope_cm-1_per_GPa": 2.1}, {"frequency_cm-1": 604, "symmetry": "B3u", "allowed_in": "infrared", "gruneisen_parameter": 0.83, "slope_cm-1_per_GPa": 2.2}, {"frequency_cm-1": 614, "symmetry": "Au", "allowed_in": "neither Raman nor infrared", "gruneisen_parameter": 1.43, "slope_cm-1_per_GPa": 3.9}, {"frequency_cm-1": 624, "symmetry": "B1u", "allowed_in": "infrared", "gruneisen_parameter": 0.78, "slope_cm-1_per_GPa": 2.2}, {"frequency_cm-1": 633, "symmetry": "B2u", "allowed_in": "infrared", "gruneisen_parameter": 0.72, "slope_cm-1_per_GPa": 2.0}, {"frequency_cm-1": 635, "symmetry": "B1u", "allowed_in": "infrared", "gruneisen_parameter": 0.77, "slope_cm-1_per_GPa": 2.2}, {"frequency_cm-1": 643, "symmetry": "B1g", "allowed_in": "Raman", "gruneisen_parameter": 1.13, "slope_cm-1_per_GPa": 3.2}, {"frequency_cm-1": 671, "symmetry": "Ag", "allowed_in": "Raman", "gruneisen_parameter": 0.93, "slope_cm-1_per_GPa": 2.8}, {"frequency_cm-1": 674, "symmetry": "B3u", "allowed_in": "infrared", "gruneisen_parameter": 0.78, "slope_cm-1_per_GPa": 2.3}, {"frequency_cm-1": 698, "symmetry": "B3g", "allowed_in": "Raman", "gruneisen_parameter": 1.01, "slope_cm-1_per_GPa": 3.1}, {"frequency_cm-1": 699, "symmetry": "B2g", "allowed_in": "Raman", "gruneisen_parameter": 1.19, "slope_cm-1_per_GPa": 3.7}, {"frequency_cm-1": 701, "symmetry": "Au", "allowed_in": "neither Raman nor infrared", "gruneisen_parameter": 0.78, "slope_cm-1_per_GPa": 2.4}, {"frequency_cm-1": 707, "symmetry": "B1g", "allowed_in": "Raman", "gruneisen_parameter": 1.28, "slope_cm-1_per_GPa": 4.0, "kinetic_energy_and_motion": "stretches B–B"}, {"frequency_cm-1": 715, "symmetry": "Ag", "allowed_in": "Raman", "gruneisen_parameter": 1.13, "slope_cm-1_per_GPa": 3.6, "kinetic_energy_and_motion": "stretches B–B"}, {"frequency_cm-1": 717, "symmetry": "B3u", "allowed_in": "infrared", "gruneisen_parameter": 0.86, "slope_cm-1_per_GPa": 2.7}, {"frequency_cm-1": 725, "symmetry": "B2g", "allowed_in": "Raman", "gruneisen_parameter": 0.82, "slope_cm-1_per_GPa": 2.6}, {"frequency_cm-1": 747, "symmetry": "B3g", "allowed_in": "Raman", "gruneisen_parameter": 0.99, "slope_cm-1_per_GPa": 3.3}, {"frequency_cm-1": 756, "symmetry": "Ag", "allowed_in": "Raman", "gruneisen_parameter": 0.92, "slope_cm-1_per_GPa": 3.1}, {"frequency_cm-1": 759, "symmetry": "B2g", "allowed_in": "Raman", "gruneisen_parameter": 0.84, "slope_cm-1_per_GPa": 2.8}, {"frequency_cm-1": 760, "symmetry": "B2u", "allowed_in": "infrared", "gruneisen_parameter": 0.94, "slope_cm-1_per_GPa": 3.2, "kinetic_energy_and_motion": "stretches B–B"}, {"frequency_cm-1": 763, "symmetry": "B1u", "allowed_in": "infrared", "gruneisen_parameter": 1.36, "slope_cm-1_per_GPa": 4.6, "kinetic_energy_and_motion": "stretches B–B"}, {"frequency_cm-1": 763, "symmetry": "B1g", "allowed_in": "Raman", "gruneisen_parameter": 0.96, "slope_cm-1_per_GPa": 3.2}, {"frequency_cm-1": 777, "symmetry": "B1g", "allowed_in": "Raman", "gruneisen_parameter": 0.82, "slope_cm-1_per_GPa": 2.8}, {"frequency_cm-1": 784, "symmetry": "B1u", "allowed_in": "infrared", "gruneisen_parameter": 1.18, "slope_cm-1_per_GPa": 4.1, "kinetic_energy_and_motion": "stretches B–B"}, {"frequency_cm-1": 784, "symmetry": "B1g", "allowed_in": "Raman", "gruneisen_parameter": 0.77, "slope_cm-1_per_GPa": 2.7}, {"frequency_cm-1": 786, "symmetry": "B3u", "allowed_in": "infrared", "gruneisen_parameter": 1.31, "slope_cm-1_per_GPa": 4.6, "kinetic_energy_and_motion": "stretches B–B"}, {"frequency_cm-1": 787, "symmetry": "Au", "allowed_in": "neither Raman nor infrared", "gruneisen_parameter": 1.06, "slope_cm-1_per_GPa": 3.7, "kinetic_energy_and_motion": "stretches B–B"}, {"frequency_cm-1": 792, "symmetry": "Ag", "allowed_in": "Raman", "gruneisen_parameter": 0.83, "slope_cm-1_per_GPa": 2.9}, {"frequency_cm-1": 798, "symmetry": "B2u", "allowed_in": "infrared", "gruneisen_parameter": 1.39, "slope_cm-1_per_GPa": 4.9, "kinetic_energy_and_motion": "stretches B–B"}, {"frequency_cm-1": 799, "symmetry": "B3g", "allowed_in": "Raman", "gruneisen_parameter": 0.95, "slope_cm-1_per_GPa": 3.4}, {"frequency_cm-1": 809, "symmetry": "Au", "allowed_in": "neither Raman nor infrared", "gruneisen_parameter": 0.96, "slope_cm-1_per_GPa": 3.4, "kinetic_energy_and_motion": "stretches B–B"}, {"frequency_cm-1": 832, "symmetry": "B2u", "allowed_in": "infrared", "gruneisen_parameter": 0.85, "slope_cm-1_per_GPa": 3.1}, {"frequency_cm-1": 840, "symmetry": "B1g", "allowed_in": "Raman", "gruneisen_parameter": 1.17, "slope_cm-1_per_GPa": 4.4, "kinetic_energy_and_motion": "stretches B–B"}, {"frequency_cm-1": 859, "symmetry": "B3u", "allowed_in": "infrared", "gruneisen_parameter": 0.87, "slope_cm-1_per_GPa": 3.3, "kinetic_energy_and_motion": "stretches B–B"}, {"frequency_cm-1": 868, "symmetry": "B3u", "allowed_in": "infrared", "gruneisen_parameter": 1.07, "slope_cm-1_per_GPa": 4.1, "kinetic_energy_and_motion": "stretches B–B"}, {"frequency_cm-1": 870, "symmetry": "B3g", "allowed_in": "Raman", "gruneisen_parameter": 0.89, "slope_cm-1_per_GPa": 3.4, "kinetic_energy_and_motion": "stretches B–B"}, {"frequency_cm-1": 874, "symmetry": "B2g", "allowed_in": "Raman", "gruneisen_parameter": 0.83, "slope_cm-1_per_GPa": 3.2, "kinetic_energy_and_motion": "stretches B–B"}, {"frequency_cm-1": 877, "symmetry": "B2u", "allowed_in": "infrared", "gruneisen_parameter": 1.06, "slope_cm-1_per_GPa": 4.1, "kinetic_energy_and_motion": "stretches B–B"}, {"frequency_cm-1": 879, "symmetry": "B1u", "allowed_in": "infrared", "gruneisen_parameter": 0.89, "slope_cm-1_per_GPa": 3.5, "kinetic_energy_and_motion": "stretches B–B"}, {"frequency_cm-1": 889, "symmetry": "Ag", "allowed_in": "Raman", "gruneisen_parameter": 1.15, "slope_cm-1_per_GPa": 4.5, "kinetic_energy_and_motion": "stretches B–B"}, {"frequency_cm-1": 897, "symmetry": "Ag", "allowed_in": "Raman", "gruneisen_parameter": 1.1, "slope_cm-1_per_GPa": 4.4, "kinetic_energy_and_motion": "stretches B–B"}, {"frequency_cm-1": 900, "symmetry": "B1g", "allowed_in": "Raman", "gruneisen_parameter": 0.94, "slope_cm-1_per_GPa": 3.8, "kinetic_energy_and_motion": "stretches B–B"}, {"frequency_cm-1": 917, "symmetry": "B3g", "allowed_in": "Raman", "gruneisen_parameter": 1.12, "slope_cm-1_per_GPa": 4.5, "kinetic_energy_and_motion": "stretches B–B"}, {"frequency_cm-1": 927, "symmetry": "B1u", "allowed_in": "infrared", "gruneisen_parameter": 1.36, "slope_cm-1_per_GPa": 5.6, "kinetic_energy_and_motion": "stretches B–B"}, {"frequency_cm-1": 930, "symmetry": "B3u", "allowed_in": "infrared", "gruneisen_parameter": 1.21, "slope_cm-1_per_GPa": 5.0, "kinetic_energy_and_motion": "stretches B–B"}, {"frequency_cm-1": 935, "symmetry": "Au", "allowed_in": "neither Raman nor infrared", "gruneisen_parameter": 1.38, "slope_cm-1_per_GPa": 5.8, "kinetic_energy_and_motion": "stretches B–B"}, {"frequency_cm-1": 937, "symmetry": "B2g", "allowed_in": "Raman", "gruneisen_parameter": 1.27, "slope_cm-1_per_GPa": 5.3, "kinetic_energy_and_motion": "stretches B–B"}, {"frequency_cm-1": 942, "symmetry": "Ag", "allowed_in": "Raman", "gruneisen_parameter": 1.14, "slope_cm-1_per_GPa": 4.8, "kinetic_energy_and_motion": "stretches B–B"}, {"frequency_cm-1": 946, "symmetry": "B2u", "allowed_in": "infrared", "gruneisen_parameter": 1.14, "slope_cm-1_per_GPa": 4.8, "kinetic_energy_and_motion": "stretches B–B"}, {"frequency_cm-1": 950, "symmetry": "B1g", "allowed_in": "Raman", "gruneisen_parameter": 1.19, "slope_cm-1_per_GPa": 5.0, "kinetic_energy_and_motion": "stretches B–B"}, {"frequency_cm-1": 1095, "symmetry": "B2u", "allowed_in": "infrared", "gruneisen_parameter": 0.8, "slope_cm-1_per_GPa": 3.9, "kinetic_energy_and_motion": "stretches B–B"}, {"frequency_cm-1": 1102, "symmetry": "B3u", "allowed_in": "infrared", "gruneisen_parameter": 0.79, "slope_cm-1_per_GPa": 3.9, "kinetic_energy_and_motion": "stretches B–B"}, {"frequency_cm-1": 1129, "symmetry": "B1g", "allowed_in": "Raman", "gruneisen_parameter": 0.7, "slope_cm-1_per_GPa": 3.5, "kinetic_energy_and_motion": "stretches B–B"}, {"frequency_cm-1": 1131, "symmetry": "Ag", "allowed_in": "Raman", "gruneisen_parameter": 0.7, "slope_cm-1_per_GPa": 3.5, "kinetic_energy_and_motion": "stretches B–B"}, {"frequency_cm-1": 1179, "symmetry": "B1g", "allowed_in": "Raman", "gruneisen_parameter": 1.0, "slope_cm-1_per_GPa": 5.2, "kinetic_energy_and_motion": "stretches B–B"}, {"frequency_cm-1": 1184, "symmetry": "Ag", "allowed_in": "Raman", "gruneisen_parameter": 1.0, "slope_cm-1_per_GPa": 5.3, "kinetic_energy_and_motion": "stretches B–B"}], "bulk_modulus_GPa": 225, "percent_change_of_axes_for_1_percent_of_volume": {"a": 0.29, "b": 0.3, "c": 0.4}}, "measured": ["Measured: bulk modulus 227 GPa (gamma-B, orthorhombic, single crystal, single-crystal XRD under pressure).", "Measured: bulk modulus 227 GPa (γ (orthorhombic))."], "structure": {"cell": {"a": 5.032, "b": 5.6, "c": 6.935}, "sites": [["B", "4g", 0.1479, 0.2292, 0], ["B", "4g", 0.3302, 0.9807, 0], ["B", "4g", 0.3357, 0.4924, 0], ["B", "8h", 0.1531, 0.4072, 0.2081], ["B", "8h", 0.1606, 0.7192, 0.1253]], "relaxed_in": "r²SCAN", "starting_structure": "a calculated one from the Materials Project"}, "ground_state": {"method": "r²SCAN", "program": "dft", "energy_above_hull_meV_per_atom": 29, "magnetic_order": "none"}, "notes_on_the_results": {"notes": ["A separate calculation of its harmonic spectrum, by frozen waves, found no imaginary mode at its own wavevectors.", "The remaining notes are on the crystal's structure and ground state.", "Another structure of this formula, a measured one (COD 9017847) in space group R-3m, lies 29 meV per atom below the crystal."]}, "run_times": {"this_property": ["r²SCAN relaxation in a fixed cell, 6 runs (28 atoms, 200 k-points): from 8 s (2 steps) to 16 s (3 steps) on 16 vCPUs (AMD EPYC), summing to 74 s.", "r²SCAN DFPT Γ-point phonons with their ground state, 3 runs (28 atoms, 72 k-points): 23 to 29 s each on 16 vCPUs (AMD EPYC), summing to 77 s.", "Together these used 40 vCPU-minutes."]}}